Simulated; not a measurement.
{"formula": "FrLa2AgS4", "space_group": "Cmcm", "property": "refractive index and optical absorption", "method": {"name": "r²SCAN+rVV10 by independent particles, moved to HSE06's gap, without excitons, local fields, phonons or spin–orbit coupling", "program": "dft", "known_error": "In our tests on 54 crystals with direct gaps over 1.2 eV, it missed the refractive index measured below the gap by 3% on average, while Abbe numbers were about a quarter too high, and absorption near the edge was often only half the measured."}, "notes": ["r²SCAN+rVV10 misplaces the f levels of La, so the transitions from or to them are unreliable.", "The onsets share the error of HSE06's gap. In our tests on 80 compounds of Cu or Ag, HSE06 missed the measured gap by 0.35 eV on average, and was usually too narrow.", "Coordinates of k are in the reciprocal axes of the conventional cell.", "The remaining notes are on the crystal's structure and ground state.", "Nearly all the compounds of Fr from which the hull is built are copies of like elements' compounds, so a missing competing phase is likelier than usual.", "r²SCAN+rVV10 puts Cu's and Ag's filled d levels too high, so such a compound's gap is typically 0.6 to 1.1 eV too narrow, and can close."], "structure": {"cell": {"a": 4.282, "b": 14.565, "c": 14.63}, "sites": [["Fr", "4c", 0, 0.1101, 0.25], ["Ag", "4c", 0, 0.8333, 0.25], ["La", "8f", 0, 0.3674, 0.0617], ["S", "4a", 0, 0, 0], ["S", "4c", 0, 0.4258, 0.25], ["S", "8f", 0, 0.2573, 0.6016]], "relaxed_in": "r²SCAN+rVV10", "starting_structure": "a guess, made by putting other elements into another crystal's structure, with its cell estimated from like compounds, by learned potentials and a fit to DFT's volumes"}, "values": {"refractive_index_at_long_wavelengths": 2.34, "electronic_permittivity": 5.47, "refractive_index_at_589_nm": 2.48, "refractive_index_at_589_nm_by_polarisation": {"along a": 2.5, "along b": 2.42, "along c": 2.51}, "birefringence_at_long_wavelengths": 0.068, "birefringence_at_589_nm": 0.089, "abbe_number": null, "onset_of_direct_absorption_at_1_per_μm_eV": 3.4, "onset_above_band_gap_eV": 1.09, "onset_of_direct_absorption_at_10_per_μm_eV": 3.63, "direct_absorption_at_589_nm_per_μm": 0, "efficiency_of_an_ideal_solar_cell_0.5_μm_thick_by_direct_absorption_percent": 6.1}, "ground_state": {"method": "r²SCAN+rVV10", "program": "dft", "energy_above_hull_meV_per_atom": 0, "magnetic_order": "none"}, "notes_on_the_results": {"notes": ["Every transition is moved up by 0.56 eV, which makes the least direct gap 2.33 eV, as in HSE06. That is also its band gap, to within 0.02 eV.", "The transition across r²SCAN+rVV10's least direct gap, at the zone-boundary point k = (0, 1, 0), is forbidden or nearly so: its Kane energy 2|p|²/m is under 0.01 eV. The first transition at that point whose mean Kane energy is 1 eV or more lies 1.34 eV higher.", "Direct absorption that is under 1 per μm, but can still matter in a thick piece, begins at the least direct gap of 2.33 eV.", "Some polarisation reaches 1 per μm at 3.39 eV, and at 3.57 eV all of them do, a spread of 0.18 eV. By axis, it is first reached at 3.57 eV along a, 3.39 eV along b and 3.41 eV along c.", "Up to 9 eV, the mean ε₂, smoothed by 0.1 eV, has peaks of 7.0 at 4.8 eV and 6.0 at 6.8 eV.", "The mean index rises by 0.1251 from 656 to 486 nm, for an Abbe number of 11.8, which doesn't count, since the crystal absorbs at or near those wavelengths.", "Sunlight (AM1.5G) offers 8.7 mA/cm² above the band gap of 2.32 eV, of which a film 500 nm thick on a mirror, with no reflection at its front, absorbs 3.4. With only the radiative loss of a perfect absorber with that gap, a film's efficiency would be 6.1%."]}, "run_times": {"this_property": ["HSE06 single point with band energies (16 atoms, 24 k-points, bands at 3 k-points): 35 s on 32 vCPUs (Intel Xeon).", "r²SCAN+rVV10 single point with independent-particle optics, 2 runs (16 atoms, 48 k-points): 2.2 min (1 k-point for the optics, 78 empty bands) and 23 min (129 empty bands, k·p interpolation between the k-points) on 4 vCPUs (Intel Xeon).", "Together these used 2.0 vCPU-hours."]}}